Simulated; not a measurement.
{"formula": "GaAlSeS", "space_group": "P3m1", "property": "piezoelectric response", "method": {"name": "r²SCAN+rVV10, from the Berry phases and stresses of strained cells, the Born charges and the vibrations at Γ, at 0 K, with the response to a field in r²SCAN", "program": "dft", "known_error": "In our tests of r²SCAN on three crystals like wurtzite, d₃₃ was 2 to 20% from the measured one, and a soft crystal's coefficients, or those whose electrons' and atoms' parts largely cancel, can be much further off."}, "notes": ["The coefficients are the independent ones of one domain, in Voigt's notation, with x along a and y in the plane of a and b. e is for a held strain, and d for a free crystal. Both change sign in the inverted crystal.", "The remaining notes are on the crystal's structure and ground state.", "The gap in r²SCAN+rVV10 is typically 20 to 30% too narrow, by our tests."], "caution": "Some of these results are doubtful; see the notes after them.", "structure": {"cell": {"a": 3.673, "c": 7.95}, "sites": [["Ga", "1a", 0, 0, 0], ["Al", "1a", 0, 0, 0.312], ["Se", "1b", "1/3", "2/3", 0.848], ["S", "1c", "2/3", "1/3", 0.4346]], "relaxed_in": "r²SCAN+rVV10", "starting_structure": "a calculated one from the Alexandria database"}, "values": {"largest_longitudinal_e_C_per_m2": 0.13, "largest_longitudinal_d_pC_per_N": 4.7, "largest_shear_d_pC_per_N": 4.2, "size_of_hydrostatic_d_pC_per_N": 3.3, "largest_longitudinal_g_mV_m_per_N": 97.7, "largest_thickness_coupling_k2_percent": 1.1, "largest_shear_thickness_coupling_k2_percent": 0.8, "largest_clamped_film_e31f_C_per_m2": 0.1, "largest_harvesting_figure_GPa": 0.2, "e_C_per_m2": {"e15": -0.01, "e22": 0.04, "e31": 0.05, "e33": -0.13}, "d_pC_per_N": {"d15": -1.3, "d22": 0.4, "d31": 0.7, "d33": -4.7}, "elastic_constants_GPa": {"C11": 112, "C12": 30.0, "C13": 11.2, "C33": 30.4, "C44": 8.2, "C14": 4.8}}, "ground_state": {"method": "r²SCAN+rVV10", "program": "dft", "energy_above_hull_meV_per_atom": 67, "magnetic_order": "none"}, "notes_on_the_results": {"notes": ["The longitudinal e is largest in size along c, at −0.13 C/m². Of that, −0.03 comes from the electrons with the atoms held, and −0.10 from the atoms' shifts, to which the vibration at 436 cm⁻¹ (70% Al and 21% S, by kinetic energy) gives −0.07.", "A plate's most nearly longitudinal thickness vibration has a coupling k² of up to 1.1%, with the plate's normal along c. Along it, the static permittivity with the cell held is 5.3, and the stiffness against stretching is 30 GPa. A shear thickness vibration's k² is up to 0.8%, with the normal along (x, y, z) = (0.00, 0.51, 0.86). Its motion is along (x, y, z) = (0.00, −0.55, 0.84), with an e of 0.10 C/m² in size and a stiffness at zero field of 19.9 GPa. The static permittivity along that normal is 6.4.", "In a film that its substrate holds in the plane, the transverse coefficient e₃₁,f, which is the charge on its faces for a stretch in the plane, is up to 0.10 C/m² in size, with the film's normal along (x, y, z) = (0.00, −0.10, 0.99). With that normal, e₃₁,f is +0.10 C/m² for a stretch along (x, y, z) = (1.00, 0.00, 0.00), against +0.07 for one across that. Of the +0.10, −0.01 comes from the electrons with the atoms held, and +0.11 from the atoms' shifts, to which the vibration at 436 cm⁻¹ (70% Al and 21% S, by kinetic energy) gives +0.17. The harvesting figure e₃₁,f²/ε is up to 0.20 GPa, with the normal along (x, y, z) = (0.00, −0.10, 1.00), where the film's relative permittivity is 5.4.", "In size, the largest longitudinal d is 4.7 pC/N, along c. The largest voltage coefficient g of a plate with electrodes on its faces, which is d over the free crystal's permittivity, both along its normal, is 97.7 mV m/N, along c. The largest shear coefficient of any cut is 4.2 pC/N in size, with the field along (x, y, z) = (0.00, 0.64, 0.77), and the shear in a plane that contains the field. The hydrostatic coefficient, which is the polarisation that an equal pressure on all sides gives, is 3.3 pC/N in size. For a field along the polar axis, in whichever sense gives the larger result, the least of the three principal strain coefficients is −0.7 pC/N. That is no further from zero than its error of 0.8 pC/N, so its sign isn't settled."]}, "run_times": {"this_property": ["r²SCAN+rVV10 finite-difference Γ-point phonons with their ground state (4 atoms, 243 k-points): 19 s on 16 vCPUs (Intel Xeon).", "r²SCAN DFPT permittivity and Born charges with their ground state (4 atoms, 243 k-points, further k-points of its own for the field's response): 41 s on 4 vCPUs (Intel Xeon).", "r²SCAN+rVV10 single point with Berry-phase polarisation, 5 runs (4 atoms, 196 k-points): 5 to 30 s each on 4 vCPUs, summing to 57 s.", "Together these used 12 vCPU-minutes."]}}